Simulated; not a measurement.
{"series": "the reactions of one O vacancy (at O102, a vacancy of O) in a stack of amorphous HfO₂ on amorphous InGaZnO₄, by the reagent", "what_changes": "the reagent", "about": "These values are gathered from the members' own records, and the series may have further members that aren't given here. A pair of members is compared in the methods that have both. The methods disagree on it if two put it in opposite orders, each by more than any stated margin, and it's otherwise too close to tell if one is within that margin. Signs are counted likewise. A percentage is null where the mean size is within the margin. Agreement between methods doesn't show that they're right.", "quantities": [{"quantity": "the barrier from the start, in eV", "methods_and_checks": [{"for": ["H that leaves", "a proton that strips its H"], "about": "Plane-wave PAW DFT, with waves that fade out about a cutoff of 510 eV and end at 561, the one k-point (¼, ¼, ¼) and 0.01 eV of Gaussian smearing. A learned potential proposed each route, and r²SCAN and HSE06 each relaxed its ends and its elastic band, unless a member's note says otherwise. The other hybrids are single points on HSE06's path, and the other functionals on r²SCAN's. Each member has its own lowest route, so the partner atoms can differ, as well as what the series changes. A route has a start and an end. Each is this route's own local minimum, with the reactants or the products side by side, and their lowest form can lie well under it. Against 10 measured activation energies of H₂'s reaction with dangling bonds and of the H's loss, with zero-point terms, HSE06 was 0.35 eV off on average (16% of their size). That missed our marks, but beat predicting no change between like cases. The others' mean misses were: HISS 0.36 eV (17%), r²SCAN 0.39 eV (18%). At the Si and Ge of a channel, its barriers counted from H₂ in the gas were on average 0.33 eV too low (21%), and its energies to free an H atom 0.48 eV too high (18%). Some of the measured barriers count from H₂ dissolved in the oxide, which could move that first error by 0.1 eV (6%) either way. Those are all in Si, SiGe, SiC or SiO₂, and no other material's, passivant's or step's energy was checked."}, {"for": ["H₂"], "about": "Plane-wave PAW DFT, with waves that fade out about a cutoff of 510 eV and end at 561, the one k-point (¼, ¼, ¼) and 0.01 eV of Gaussian smearing. A learned potential proposed each route, and r²SCAN and HSE06 each relaxed its ends and its elastic band, unless a member's note says otherwise. The other hybrids are single points on HSE06's path, and the other functionals on r²SCAN's. Each member has its own lowest route, so the partner atoms can differ, as well as what the series changes. A route has a start and an end. Each is this route's own local minimum, with the reactants or the products side by side, and their lowest form can lie well under it. A site alone was relaxed once from the clean stack's structure, with no search for lower forms. Against 10 measured activation energies of H₂'s reaction with dangling bonds and of the H's loss, with zero-point terms, HSE06 was 0.35 eV off on average (16% of their size). That missed our marks, but beat predicting no change between like cases. The others' mean misses were: HISS 0.36 eV (17%), r²SCAN 0.39 eV (18%). At the Si and Ge of a channel, its barriers counted from H₂ in the gas were on average 0.33 eV too low (21%), and its energies to free an H atom 0.48 eV too high (18%). Some of the measured barriers count from H₂ dissolved in the oxide, which could move that first error by 0.1 eV (6%) either way. Those are all in Si, SiGe, SiC or SiO₂, and no other material's, passivant's or step's energy was checked."}], "members": [{"member": "H that leaves", "note": "The step is H in the O vacancy → the vacancy + H on a nearby anion, in a cell of charge +1. The two paths differ in whether Zn53–O99 changes, so some of the functionals' spread may come from that.", "HSE06": 1.65, "HISS": 1.95, "r²SCAN": 1.62}, {"member": "H₂", "note": "The step is the O vacancy + H₂ → 2 H on its cations. The two paths differ in whether Ga10–O107 changes, so some of the functionals' spread may come from that.", "HSE06": 0.58, "HISS": 0.62, "r²SCAN": 0.51, "r²SCAN+rVV10": 0.51, "RPBE": 0.58}, {"member": "a proton that strips its H", "note": "The step is H in the O vacancy + H on a nearby anion → the vacancy + H₂, in a cell of charge +2. In HSE06 and r²SCAN the end reacted as it relaxed, so it was relaxed again with Ga13–H261, Zn52–H261 and In36–H261 held apart, at about a learned potential's distance. It is no minimum, and energies that count from it depend on that distance. In HSE06 and r²SCAN the end's H₂ is stretched, so it is bound to the site and not free. In HSE06 and r²SCAN the program warned that the band's barrier is doubtful. In HSE06 and r²SCAN no point of the path is higher than its end, which stands for the top. The two paths differ in whether Zn52–O220 and In39–O204 change, so some of the functionals' spread may come from that.", "HSE06": 1.7, "HISS": 1.75, "r²SCAN": 1.62}], "agreement": {"margin": 0.05, "all methods": {"on_each_member's_sign": {"agree": 3, "disagree": 0}, "on_each_pair's_order": {"agree": 2, "disagree": 0, "too_close_to_tell": 1}}, "HISS against HSE06": {"on_each_member's_sign": {"agree": 3, "disagree": 0}, "on_each_pair's_order": {"agree": 2, "disagree": 0, "too_close_to_tell": 1}, "mean_difference": 0.13, "mean_absolute_difference_as_percent_of_the_mean_size": 9.9, "mean_absolute_difference_in_changes_between_members_as_percent_of_their_mean_size": 23.2}, "r²SCAN against HSE06": {"on_each_member's_sign": {"agree": 3, "disagree": 0}, "on_each_pair's_order": {"agree": 2, "disagree": 0, "too_close_to_tell": 1}, "mean_difference": -0.06, "mean_absolute_difference_as_percent_of_the_mean_size": 4.6, "mean_absolute_difference_in_changes_between_members_as_percent_of_their_mean_size": 4.5}}}, {"quantity": "the reverse barrier, in eV", "methods_and_checks": [{"for": ["H that leaves", "a proton that strips its H"], "about": "Plane-wave PAW DFT, with waves that fade out about a cutoff of 510 eV and end at 561, the one k-point (¼, ¼, ¼) and 0.01 eV of Gaussian smearing. A learned potential proposed each route, and r²SCAN and HSE06 each relaxed its ends and its elastic band, unless a member's note says otherwise. The other hybrids are single points on HSE06's path, and the other functionals on r²SCAN's. Each member has its own lowest route, so the partner atoms can differ, as well as what the series changes. A route has a start and an end. Each is this route's own local minimum, with the reactants or the products side by side, and their lowest form can lie well under it. Against 10 measured activation energies of H₂'s reaction with dangling bonds and of the H's loss, with zero-point terms, HSE06 was 0.35 eV off on average (16% of their size). That missed our marks, but beat predicting no change between like cases. The others' mean misses were: HISS 0.36 eV (17%), r²SCAN 0.39 eV (18%). At the Si and Ge of a channel, its barriers counted from H₂ in the gas were on average 0.33 eV too low (21%), and its energies to free an H atom 0.48 eV too high (18%). Some of the measured barriers count from H₂ dissolved in the oxide, which could move that first error by 0.1 eV (6%) either way. Those are all in Si, SiGe, SiC or SiO₂, and no other material's, passivant's or step's energy was checked."}, {"for": ["H₂"], "about": "Plane-wave PAW DFT, with waves that fade out about a cutoff of 510 eV and end at 561, the one k-point (¼, ¼, ¼) and 0.01 eV of Gaussian smearing. A learned potential proposed each route, and r²SCAN and HSE06 each relaxed its ends and its elastic band, unless a member's note says otherwise. The other hybrids are single points on HSE06's path, and the other functionals on r²SCAN's. Each member has its own lowest route, so the partner atoms can differ, as well as what the series changes. A route has a start and an end. Each is this route's own local minimum, with the reactants or the products side by side, and their lowest form can lie well under it. A site alone was relaxed once from the clean stack's structure, with no search for lower forms. Against 10 measured activation energies of H₂'s reaction with dangling bonds and of the H's loss, with zero-point terms, HSE06 was 0.35 eV off on average (16% of their size). That missed our marks, but beat predicting no change between like cases. The others' mean misses were: HISS 0.36 eV (17%), r²SCAN 0.39 eV (18%). At the Si and Ge of a channel, its barriers counted from H₂ in the gas were on average 0.33 eV too low (21%), and its energies to free an H atom 0.48 eV too high (18%). Some of the measured barriers count from H₂ dissolved in the oxide, which could move that first error by 0.1 eV (6%) either way. Those are all in Si, SiGe, SiC or SiO₂, and no other material's, passivant's or step's energy was checked."}], "members": [{"member": "H that leaves", "note": "The step is H in the O vacancy → the vacancy + H on a nearby anion, in a cell of charge +1. The two paths differ in whether Zn53–O99 changes, so some of the functionals' spread may come from that.", "HSE06": 1.54, "HISS": 1.67, "r²SCAN": 1.42}, {"member": "H₂", "note": "The step is the O vacancy + H₂ → 2 H on its cations. The two paths differ in whether Ga10–O107 changes, so some of the functionals' spread may come from that.", "HSE06": 1.13, "HISS": 1.36, "r²SCAN": 1.07, "r²SCAN+rVV10": 1.06, "RPBE": 0.73}, {"member": "a proton that strips its H", "note": "The step is H in the O vacancy + H on a nearby anion → the vacancy + H₂, in a cell of charge +2. In HSE06 and r²SCAN the end reacted as it relaxed, so it was relaxed again with Ga13–H261, Zn52–H261 and In36–H261 held apart, at about a learned potential's distance. It is no minimum, and energies that count from it depend on that distance. In HSE06 and r²SCAN the end's H₂ is stretched, so it is bound to the site and not free. In HSE06 and r²SCAN the program warned that the band's barrier is doubtful. In HSE06 and r²SCAN no point of the path is higher than its end, which stands for the top. The two paths differ in whether Zn52–O220 and In39–O204 change, so some of the functionals' spread may come from that.", "HSE06": 0.0, "HISS": 0.0, "r²SCAN": 0.0}], "agreement": {"margin": 0.05, "all methods": {"on_each_member's_sign": {"agree": 2, "disagree": 0, "too_close_to_tell": 1}, "on_each_pair's_order": {"agree": 3, "disagree": 0}}, "HISS against HSE06": {"on_each_member's_sign": {"agree": 2, "disagree": 0, "too_close_to_tell": 1}, "on_each_pair's_order": {"agree": 3, "disagree": 0}, "mean_difference": 0.12, "mean_absolute_difference_as_percent_of_the_mean_size": 13.5, "mean_absolute_difference_in_changes_between_members_as_percent_of_their_mean_size": 14.9}, "r²SCAN against HSE06": {"on_each_member's_sign": {"agree": 2, "disagree": 0, "too_close_to_tell": 1}, "on_each_pair's_order": {"agree": 3, "disagree": 0}, "mean_difference": -0.06, "mean_absolute_difference_as_percent_of_the_mean_size": 6.7, "mean_absolute_difference_in_changes_between_members_as_percent_of_their_mean_size": 7.8}}}, {"quantity": "the reaction energy, in eV", "methods_and_checks": [{"for": ["H that leaves", "a proton that strips its H"], "about": "Plane-wave PAW DFT, with waves that fade out about a cutoff of 510 eV and end at 561, the one k-point (¼, ¼, ¼) and 0.01 eV of Gaussian smearing. A learned potential proposed each route, and r²SCAN and HSE06 each relaxed its ends and its elastic band, unless a member's note says otherwise. The other hybrids are single points on HSE06's path, and the other functionals on r²SCAN's. Each member has its own lowest route, so the partner atoms can differ, as well as what the series changes. A route has a start and an end. Each is this route's own local minimum, with the reactants or the products side by side, and their lowest form can lie well under it. Against 10 measured activation energies of H₂'s reaction with dangling bonds and of the H's loss, with zero-point terms, HSE06 was 0.35 eV off on average (16% of their size). That missed our marks, but beat predicting no change between like cases. The others' mean misses were: HISS 0.36 eV (17%), r²SCAN 0.39 eV (18%). At the Si and Ge of a channel, its barriers counted from H₂ in the gas were on average 0.33 eV too low (21%), and its energies to free an H atom 0.48 eV too high (18%). Some of the measured barriers count from H₂ dissolved in the oxide, which could move that first error by 0.1 eV (6%) either way. Those are all in Si, SiGe, SiC or SiO₂, and no other material's, passivant's or step's energy was checked."}, {"for": ["H₂"], "about": "Plane-wave PAW DFT, with waves that fade out about a cutoff of 510 eV and end at 561, the one k-point (¼, ¼, ¼) and 0.01 eV of Gaussian smearing. A learned potential proposed each route, and r²SCAN and HSE06 each relaxed its ends and its elastic band, unless a member's note says otherwise. The other hybrids are single points on HSE06's path, and the other functionals on r²SCAN's. Each member has its own lowest route, so the partner atoms can differ, as well as what the series changes. A route has a start and an end. Each is this route's own local minimum, with the reactants or the products side by side, and their lowest form can lie well under it. A site alone was relaxed once from the clean stack's structure, with no search for lower forms. Against 10 measured activation energies of H₂'s reaction with dangling bonds and of the H's loss, with zero-point terms, HSE06 was 0.35 eV off on average (16% of their size). That missed our marks, but beat predicting no change between like cases. The others' mean misses were: HISS 0.36 eV (17%), r²SCAN 0.39 eV (18%). At the Si and Ge of a channel, its barriers counted from H₂ in the gas were on average 0.33 eV too low (21%), and its energies to free an H atom 0.48 eV too high (18%). Some of the measured barriers count from H₂ dissolved in the oxide, which could move that first error by 0.1 eV (6%) either way. Those are all in Si, SiGe, SiC or SiO₂, and no other material's, passivant's or step's energy was checked."}], "members": [{"member": "H that leaves", "note": "The step is H in the O vacancy → the vacancy + H on a nearby anion, in a cell of charge +1. The two paths differ in whether Zn53–O99 changes, so some of the functionals' spread may come from that.", "HSE06": 0.11, "HISS": 0.28, "r²SCAN": 0.19}, {"member": "H₂", "note": "The step is the O vacancy + H₂ → 2 H on its cations. The two paths differ in whether Ga10–O107 changes, so some of the functionals' spread may come from that.", "HSE06": -0.55, "HISS": -0.74, "r²SCAN": -0.57, "r²SCAN+rVV10": -0.55, "RPBE": -0.15}, {"member": "a proton that strips its H", "note": "The step is H in the O vacancy + H on a nearby anion → the vacancy + H₂, in a cell of charge +2. In HSE06 and r²SCAN the end reacted as it relaxed, so it was relaxed again with Ga13–H261, Zn52–H261 and In36–H261 held apart, at about a learned potential's distance. It is no minimum, and energies that count from it depend on that distance. In HSE06 and r²SCAN the end's H₂ is stretched, so it is bound to the site and not free. In HSE06 and r²SCAN the program warned that the band's barrier is doubtful. In HSE06 and r²SCAN no point of the path is higher than its end, which stands for the top. The two paths differ in whether Zn52–O220 and In39–O204 change, so some of the functionals' spread may come from that.", "HSE06": 1.7, "HISS": 1.75, "r²SCAN": 1.62}], "agreement": {"margin": 0.05, "all methods": {"on_each_member's_sign": {"agree": 3, "disagree": 0}, "on_each_pair's_order": {"agree": 3, "disagree": 0}}, "HISS against HSE06": {"on_each_member's_sign": {"agree": 3, "disagree": 0}, "on_each_pair's_order": {"agree": 3, "disagree": 0}, "mean_difference": 0.01, "mean_absolute_difference_as_percent_of_the_mean_size": 17.4, "mean_absolute_difference_in_changes_between_members_as_percent_of_their_mean_size": 16.0}, "r²SCAN against HSE06": {"on_each_member's_sign": {"agree": 3, "disagree": 0}, "on_each_pair's_order": {"agree": 3, "disagree": 0}, "mean_difference": -0.00667, "mean_absolute_difference_as_percent_of_the_mean_size": 7.6, "mean_absolute_difference_in_changes_between_members_as_percent_of_their_mean_size": 7.1}}}]}